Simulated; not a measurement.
{"formula": "Am2ReO5", "space_group": "I4/m", "property": "refractive index and optical absorption", "method": {"name": "r²SCAN by independent particles, moved to HSE06's gap, without excitons, local fields, phonons or spin–orbit coupling", "program": "dft", "known_error": "In our test on PbTe, whose gap spin–orbit coupling nearly closes, this method falsely made it a solar cell of 28% efficiency."}, "notes": ["Spin–orbit coupling, which is left out, splits a partly filled f shell, and may change the gap and this spectrum markedly.", "The onsets share the error of HSE06's gap. We have no test on such magnets, and in our tests on four magnetic dioxides of actinides HSE06 missed the measured gap by 0.3 eV on average.", "Coordinates of k are in the reciprocal axes of the conventional cell.", "The remaining notes are on the crystal's structure and ground state.", "Nearly all the compounds of Am from which the hull is built are copies of like elements' compounds, so a missing competing phase is likelier than usual.", "A partly filled 5f shell has several states in r²SCAN, and a calculation can end in one that is up to 0.1 eV per atom above the lowest, with another gap and another ranking of the magnetic orders. In our tests against measurement, r²SCAN bound trivalent americium too weakly, by about 0.8 eV for each Am atom, and tetravalent by 0.4. So it can make americium divalent where it really isn't.", "The ground state's moments on americium are the spins alone, without the orbital moments that spin–orbit coupling brings. In trivalent americium, the usual kind, the orbital moment cancels the spin, so americium may really have no moment.", "r²SCAN puts the filled 5f levels of americium too high and the empty ones too low, so the real gap may be much wider than r²SCAN's, as it was by 1.5 to 2 eV in our tests of three dioxides.", "The ground state's two gaps alone don't show whether spin–orbit coupling has inverted the bands.", "With spin–orbit coupling a gap in r²SCAN is usually too narrow, unless the bands are inverted, so it needn't be nearer the real one than the gap without.", "r²SCAN can choose the wrong magnetic order, or give one to a crystal that really has none."], "caution": "Some of these results are doubtful; see the notes after them.", "structure": {"cell": {"a": 8.751, "c": 5.822}, "sites": [["Am", "8h", 0.1029, 0.3158, 0], ["Re", "4e", 0, 0, 0.3086], ["O", "4d", 0, 0.5, 0.25], ["O", "16i", 0.0989, 0.8086, 0.2417]], "relaxed_in": "r²SCAN", "starting_structure": "a guess, made by putting other elements into another crystal's structure, with its cell estimated from like compounds, by learned potentials and a fit to DFT's volumes"}, "values": {"refractive_index_at_long_wavelengths": 2.7, "electronic_permittivity": 7.27, "refractive_index_at_589_nm": 3.45, "refractive_index_at_589_nm_by_polarisation": {"across c": 3.41, "along c": 3.59}, "birefringence_at_long_wavelengths": 0.16, "birefringence_at_589_nm": 0.263, "abbe_number": null, "onset_of_direct_absorption_at_1_per_μm_eV": 1.85, "onset_above_band_gap_eV": 0.06, "onset_of_direct_absorption_at_10_per_μm_eV": 1.92, "direct_absorption_at_589_nm_per_μm": 29, "efficiency_of_an_ideal_solar_cell_0.5_μm_thick_by_direct_absorption_percent": 25.0}, "ground_state": {"method": "r²SCAN", "program": "dft", "energy_above_hull_meV_per_atom": 0, "magnetic_order": "antiferromagnetic"}, "notes_on_the_results": {"notes": ["Spin–orbit coupling takes much of r²SCAN's gap, so this spectrum, which lacks it, may be far from the real one.", "Every transition is moved up by 1.11 eV, which makes the least direct gap 1.85 eV, as in HSE06. The band gap in HSE06 is 1.78 eV, and without phonons nothing is absorbed between the two.", "The transition across r²SCAN's least direct gap, at a point near k = (0.43, 0.43, 0.5), is weak: its Kane energy 2|p|²/m is 0.03 eV, as a mean over polarisations (0.02 across c and 0.04 along c). No transition at that point up to 3.0 eV higher has a mean Kane energy of 1 eV. But absorption is strong just above that gap, so the transition across the least direct gap doesn't describe the edge.", "Up to 9 eV, the mean ε₂, smoothed by 0.1 eV, has 5 peaks, of which the lowest in energy and the most prominent are 8.3 at 2.2 eV, 4.1 at 2.9 eV, 6.1 at 4.7 eV and 5.4 at 6.3 eV.", "Light of 589 nm lies above the direct gap, so the index there is the real part of a complex one, which we haven't tested and which can change fast with the wavelength. The mean index doesn't rise from 656 nm to 486, where it is 3.74 and 2.20, so it has no Abbe number.", "Sunlight (AM1.5G) offers 20.1 mA/cm² above the band gap of 1.78 eV, of which a film 500 nm thick on a mirror, with no reflection at its front, absorbs 18.4 by direct transitions. With only the radiative loss of a perfect absorber with that gap, a film's efficiency would be 25.0%. That is as uncertain as the absorption near the edge.", "The shift exceeds the gap that it corrects, so the strength of the absorption near the edge is uncertain. Where that absorption is strong, the index is uncertain too, even at long wavelengths. In a magnet one shift for all transitions is crude, and those within an ion's own shell, which colour many such crystals, are missing. With Am, spin–orbit coupling could lower the edge by anything from almost nothing to about 1.2 eV, and no value from this spectrum is corrected for that. If p, d or f levels of Am and Re form a band edge, spin–orbit coupling mixes them, which can brighten a weak or forbidden transition, though not one that parity forbids. r²SCAN misplaces the f levels of Am, so the transitions from or to them are unreliable.", "The order of its spins splits polarisations that the given structure makes alike, so the spread of the onsets is unsure, and the birefringence may owe something to that order."]}, "run_times": {"this_property": ["HSE06 single point with band energies, 2 runs (16 atoms, 45 k-points, bands at 10 k-points, spin-polarised): 5.6 to 7.5 min each on 16 vCPUs.", "PBEsol+U single point, 2 runs (16 atoms, 16 k-points, spin-polarised): 18 to 19 s each on 4 vCPUs (Intel Xeon).", "PBEsol+U search for the lowest filling of the orbitals (16 atoms, 16 k-points, spin-polarised, light settings): 90 s on 4 vCPUs (Intel Xeon).", "r²SCAN single point with independent-particle optics, 2 runs (16 atoms, 180 k-points, spin-polarised): 2.0 min (1 k-point for the optics, 79 empty bands) and 22 min (107 empty bands, k·p interpolation between the k-points) on 16 vCPUs.", "Together these used 9.9 vCPU-hours."]}}